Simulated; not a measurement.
{"material": "amorphous SiO₂/largely crystalline HfO₂ with an oxide layer of 75% Y and 25% Eu", "family": "dipole layers between amorphous silica and largely crystalline hafnia", "design": {"dopant": "Y", "codopant": "Eu", "share": 25}, "added_cations_1e14_per_cm2": {"Eu": 1.81, "Y": 5.44}, "method": "Learned potentials made this structure. NEP89 quenched the two films, and PET-MAD relaxed them, and then, with every mass set to 25 u, melted the middle of the stack at 5000 K, held it at 3200 K for 4.5 ps, cooled it to 1400 K in 9 ps and then to 100 K, and relaxed it. r²SCAN in VASP at 420 eV (PAW, Γ point, dipole correction) then relaxed it for up to 12 steps, towards 0.12 eV/Å. Atoms tagged 0 stayed where the potentials put them, and those tagged 2 moved as one body. A threshold shift is the vacuum step of a blank, which is the same stack with a layer of HfO₂, less this stack's. The learned potential is poor for open 4f shells, so it melted Y in place of Eu, and only the DFT relaxation tells the two apart. There Eu is trivalent, with its 4f electrons held in the core, so their levels are left out of the gap. Our DFT code has no PAW file of Eu, Gd or Yb with 4f in the core, so VASP calculated these cells. The undoped ones are our DFT code's.", "check_against_measurements": "This method missed its check: for six elements, differences between mean shifts were 0.32 V off, where 0.25 was allowed and predicting no change gives 0.44. That supports a large change's direction, and not its size. The other quantities are unchecked. No measured shift was compared for Eu. Measured with Y alone, in other stacks: −0.14 V for 0.1 nm of its oxide, and −0.22 V for 0.7 nm (Zheng et al., IEEE Transactions on Electron Devices, 2022).", "limits": "There is no silicon channel, gate metal or fixed charge, and the layer was put at the interface by hand. The potentials have no explicit long-range electrostatics. PET-MAD's energies favour large dipoles more than r²SCAN's do, so it probably exaggerates differences between layers. The slab's free faces can set its gap. The melt's height is fixed by an assumed volume for each oxide, which the added thickness mostly repeats.", "note": "This is one small glass. Its step scatters from glass to glass by 0.6 to 1.2 V, depending on the layer, so only the mean of many is a prediction. A state's shares are of its weight inside VASP's PAW spheres, and another division would give other shares.", "zero_of_the_shifts": "The blank only adds HfO₂ to HfO₂, which should shift nothing, yet its vacuum step lies 0.26 ± 0.05 V from that of the stack with no layer, for an unknown cause. So the zero of these shifts is unsure by about that much, and those from the blank were mostly more negative than the measured ones.", "threshold_shift_of_all_cells_V": {"mean": -0.601, "standard_error": 0.073, "cells": 128, "mean_from_the_stack_with_no_layer": -0.336}, "r2SCAN": {"vacuum_step_hafnia_less_silica_eV": -0.683, "slab_gap_eV": 4.285, "highest_filled_state_shares": {"O": 0.95, "Si": 0.0, "Hf": 0.0, "Y": 0.01, "Eu": 0.03}, "lowest_empty_state_shares": {"O": 0.14, "Si": 0.0, "Hf": 0.86, "Y": 0.0, "Eu": 0.0}, "threshold_shift_V": -0.462, "largest_force_left_eV_per_angstrom": 0.082, "dopants": {"Eu": {"effective_coordination_number": 4.93, "oxygen_bond_angstrom": 2.288, "share_of_its_oxygens_on_Si": 0.64, "share_of_its_oxygens_on_Hf": 0.45}, "Y": {"effective_coordination_number": 5.65, "oxygen_bond_angstrom": 2.247, "share_of_its_oxygens_on_Si": 0.2, "share_of_its_oxygens_on_Hf": 0.8}}, "Si_O_Si_bridges": 42, "oxygens_on_one_Si": 11, "O_O_bonds": 0}, "structure_from_the_learned_potentials": {"cell_angstrom": [10.5, 10.5, 29.0], "elements": "O O O O O O O O O Si O O Si Si O Si Si Si O O O O O O O Si O O O O O Si O O O O O O O O O O Si Si Si O Si O O O Si O O O Si Si O O Si Si Si O Si O Si Si O O Si O Si Si O Hf O O Hf Hf Hf O O Hf Hf O O O O Hf O O O O Hf Hf Hf Hf Hf O O O O Hf Hf O O O Hf O Hf O O O Hf Hf O O Hf O O Hf O Hf O O O Hf Hf O O O O O O Hf O O O O O O O O O O O O O Y O O O Y O O Y Eu O Y O Eu O Y Y O", "tags": "01101110110101000101001000100111001000011100110111111101000100000100111121112212122111121122111111222112222212221121222222121221111122122212111111111111111111111111", "positions_angstrom": [[2.528, 2.356, 7.654], [1.104, 9.578, 9.787], [7.522, 0.331, 15.559], [9.384, 2.866, 5.381], [2.755, 1.483, 12.13], [2.54, 4.136, 11.781], [9.19, 7.157, 14.301], [5.701, 1.542, 8.04], [7.306, 2.642, 10.219], [1.498, 7.951, 9.764], [9.777, 0.232, 5.651], [2.033, 7.26, 11.047], [1.121, 2.605, 8.428], [0.007, 3.422, 13.75], [4.651, 5.591, 5.112], [5.046, 5.304, 8.266], [5.757, 1.38, 6.427], [9.977, 9.481, 9.595], [10.267, 6.33, 7.467], [7.376, 0.915, 12.312], [6.161, 8.542, 7.769], [0.676, 4.146, 8.272], [4.671, 7.554, 12.572], [8.3, 8.687, 6.1], [2.06, 7.514, 8.252], [2.782, 2.344, 6.036], [4.732, 10.234, 12.727], [6.246, 7.569, 5.326], [6.214, 5.723, 7.234], [8.88, 9.975, 10.632], [10.151, 7.778, 9.684], [8.901, 6.798, 10.267], [2.756, 3.814, 5.348], [6.211, 10.37, 5.952], [7.588, 5.32, 13.05], [10.495, 1.789, 7.587], [9.468, 9.701, 8.106], [2.093, 6.323, 5.942], [4.251, 1.66, 5.814], [5.415, 8.914, 10.352], [1.375, 2.313, 9.994], [7.0, 8.939, 12.374], [6.706, 8.83, 6.272], [8.045, 3.649, 5.968], [5.389, 8.847, 12.016], [5.19, 1.743, 10.655], [3.29, 5.213, 5.93], [7.519, 7.393, 9.72], [0.396, 2.624, 12.38], [4.992, 6.605, 9.236], [3.243, 0.401, 13.221], [5.407, 3.98, 9.083], [9.396, 9.897, 13.187], [9.201, 6.92, 11.812], [1.117, 7.121, 6.981], [6.526, 2.094, 11.577], [1.428, 1.684, 5.387], [7.371, 4.934, 5.14], [9.78, 4.975, 8.233], [1.821, 2.712, 11.565], [6.162, 5.963, 5.629], [6.855, 2.518, 5.991], [9.676, 9.382, 6.535], [8.59, 4.231, 7.408], [10.389, 1.69, 5.955], [6.014, 7.886, 9.257], [3.717, 4.89, 7.46], [0.492, 8.458, 6.29], [8.221, 10.004, 12.164], [9.207, 5.336, 9.69], [5.873, 2.47, 9.352], [9.011, 6.029, 13.179], [3.524, 9.086, 23.888], [6.382, 4.429, 14.322], [0.039, 5.843, 20.044], [3.666, 2.568, 19.497], [1.774, 2.685, 23.458], [1.775, 7.934, 23.456], [0.088, 4.447, 18.234], [7.026, 6.645, 23.825], [1.429, 2.954, 17.866], [3.524, 5.27, 22.358], [5.275, 7.933, 23.457], [0.09, 0.752, 16.099], [10.432, 2.996, 19.887], [6.822, 2.601, 19.302], [7.007, 5.432, 20.267], [0.028, 0.02, 22.357], [1.919, 5.644, 18.121], [1.517, 8.321, 18.668], [0.022, 3.835, 23.882], [5.273, 9.4, 22.068], [1.786, 1.823, 19.597], [5.216, 1.402, 19.771], [5.252, 6.45, 19.766], [8.838, 1.669, 16.06], [1.608, 6.942, 16.479], [5.317, 5.704, 17.923], [0.025, 6.646, 23.824], [3.526, 1.395, 23.83], [1.775, 4.149, 22.066], [7.128, 9.466, 18.37], [3.399, 9.394, 18.466], [8.777, 9.404, 22.064], [1.777, 1.423, 21.876], [8.778, 6.675, 21.87], [8.774, 2.683, 23.451], [0.026, 9.087, 23.882], [8.78, 1.745, 19.665], [7.022, 3.834, 23.878], [5.271, 1.421, 21.87], [7.026, 1.394, 23.821], [8.539, 6.779, 19.785], [2.016, 6.706, 19.778], [5.274, 6.672, 21.873], [8.997, 3.016, 17.663], [5.273, 2.684, 23.452], [8.774, 4.152, 22.063], [8.78, 1.424, 21.868], [0.024, 5.269, 22.356], [1.777, 6.671, 21.873], [7.025, 0.018, 22.356], [0.02, 0.409, 20.018], [3.525, 3.836, 23.884], [6.78, 8.271, 16.797], [7.024, 5.269, 22.356], [3.525, 0.018, 22.362], [3.812, 7.894, 19.718], [3.47, 0.117, 20.241], [7.1, 5.588, 15.834], [3.546, 5.435, 20.309], [2.112, 0.431, 18.002], [1.778, 9.398, 22.064], [8.776, 7.936, 23.453], [0.24, 8.382, 16.21], [3.524, 6.644, 23.828], [0.025, 1.394, 23.828], [5.272, 4.15, 22.062], [5.24, 10.415, 18.247], [7.025, 9.085, 23.881], [7.103, 0.202, 20.227], [8.606, 5.557, 18.238], [6.753, 7.927, 19.662], [3.456, 8.065, 16.843], [6.501, 2.919, 15.749], [0.014, 5.649, 16.548], [8.573, 0.462, 18.055], [1.985, 1.846, 16.045], [3.723, 1.129, 14.647], [1.935, 6.87, 14.53], [8.988, 8.297, 18.49], [8.74, 7.029, 16.42], [6.061, 2.884, 12.913], [10.223, 4.968, 13.28], [6.952, 4.162, 17.692], [5.975, 1.124, 14.447], [4.691, 5.398, 14.441], [0.065, 9.849, 17.946], [1.234, 3.328, 14.786], [3.063, 6.048, 12.777], [9.147, 2.83, 14.452], [0.424, 8.68, 14.003], [5.216, 6.905, 16.104], [2.155, 9.804, 13.553]]}, "structure_after_r2SCAN": {"cell_angstrom": [10.5, 10.5, 29.0], "elements": "O O O O O O O O O Si O O Si Si O Si Si Si O O O O O O O Si O O O O O Si O O O O O O O O O O Si Si Si O Si O O O Si O O O Si Si O O Si Si Si O Si O Si Si O O Si O Si Si O Hf O O Hf Hf Hf O O Hf Hf O O O O Hf O O O O Hf Hf Hf Hf Hf O O O O Hf Hf O O O Hf O Hf O O O Hf Hf O O Hf O O Hf O Hf O O O Hf Hf O O O O O O Hf O O O O O O O O O O O O O Y O O O Y O O Y Eu O Y O Eu O Y Y O", "tags": "01101110110101000101001000100111001000011100110111111101000100000100111121112212122111121122111111222112222212221121222222121221111122122212111111111111111111111111", "positions_angstrom": [[2.528, 2.356, 7.654], [1.082, 9.539, 9.817], [7.445, 0.143, 15.492], [9.384, 2.866, 5.381], [2.657, 1.3, 12.042], [2.452, 3.953, 11.739], [9.107, 6.975, 14.216], [5.701, 1.542, 8.04], [7.296, 2.57, 10.21], [1.478, 7.915, 9.761], [9.777, 0.232, 5.651], [1.98, 7.177, 11.029], [1.121, 2.605, 8.428], [-0.118, 3.261, 13.667], [4.651, 5.591, 5.112], [5.046, 5.304, 8.266], [5.757, 1.38, 6.427], [9.959, 9.45, 9.594], [10.267, 6.33, 7.467], [7.312, 0.788, 12.254], [6.161, 8.542, 7.769], [0.676, 4.146, 8.272], [4.657, 7.44, 12.528], [8.3, 8.687, 6.1], [2.06, 7.514, 8.252], [2.782, 2.344, 6.036], [4.649, 10.107, 12.656], [6.246, 7.569, 5.326], [6.214, 5.723, 7.234], [8.826, 9.874, 10.619], [10.135, 7.743, 9.654], [8.881, 6.77, 10.232], [2.756, 3.814, 5.348], [6.211, 10.37, 5.952], [7.508, 5.182, 12.901], [10.495, 1.789, 7.587], [9.468, 9.701, 8.106], [2.093, 6.323, 5.942], [4.251, 1.66, 5.814], [5.406, 8.893, 10.336], [1.3, 2.21, 9.96], [6.958, 8.828, 12.384], [6.706, 8.83, 6.272], [8.045, 3.649, 5.968], [5.357, 8.743, 11.988], [5.142, 1.718, 10.62], [3.29, 5.213, 5.93], [7.503, 7.362, 9.688], [0.287, 2.428, 12.321], [4.97, 6.605, 9.223], [3.133, 0.213, 13.125], [5.431, 3.986, 9.085], [9.363, 9.791, 13.162], [9.194, 6.86, 11.775], [1.117, 7.121, 6.981], [6.497, 1.991, 11.542], [1.428, 1.684, 5.387], [7.371, 4.934, 5.14], [9.78, 4.975, 8.233], [1.723, 2.544, 11.533], [6.162, 5.963, 5.629], [6.855, 2.518, 5.991], [9.676, 9.382, 6.535], [8.59, 4.231, 7.408], [10.389, 1.69, 5.955], [6.005, 7.873, 9.241], [3.717, 4.89, 7.46], [0.492, 8.458, 6.29], [8.177, 9.894, 12.154], [9.185, 5.302, 9.679], [5.858, 2.463, 9.348], [8.932, 5.878, 13.072], [3.439, 8.862, 23.685], [6.383, 4.272, 14.248], [-0.034, 5.628, 19.861], [3.586, 2.329, 19.336], [1.69, 2.461, 23.254], [1.69, 7.71, 23.252], [0.015, 4.271, 18.097], [6.942, 6.421, 23.621], [1.347, 2.771, 17.758], [3.439, 5.046, 22.154], [5.19, 7.709, 23.253], [-0.013, 0.597, 15.98], [10.349, 2.787, 19.751], [6.751, 2.365, 19.155], [6.913, 5.223, 20.066], [-0.056, -0.204, 22.154], [1.866, 5.437, 17.966], [1.447, 8.09, 18.453], [-0.062, 3.611, 23.678], [5.189, 9.176, 21.865], [1.711, 1.614, 19.446], [5.142, 1.175, 19.592], [5.164, 6.261, 19.583], [8.745, 1.496, 15.972], [1.53, 6.778, 16.389], [5.241, 5.532, 17.749], [-0.059, 6.422, 23.621], [3.441, 1.171, 23.627], [1.691, 3.925, 21.863], [7.06, 9.285, 18.209], [3.321, 9.2, 18.292], [8.692, 9.18, 21.861], [1.692, 1.199, 21.673], [8.693, 6.451, 21.667], [8.69, 2.459, 23.247], [-0.059, 8.863, 23.678], [8.722, 1.555, 19.51], [6.937, 3.61, 23.674], [5.187, 1.197, 21.667], [6.941, 1.17, 23.618], [8.437, 6.588, 19.615], [1.953, 6.499, 19.604], [5.19, 6.448, 21.669], [8.928, 2.839, 17.546], [5.188, 2.46, 23.248], [8.689, 3.928, 21.86], [8.696, 1.2, 21.665], [-0.06, 5.045, 22.152], [1.693, 6.447, 21.669], [6.94, -0.206, 22.152], [-0.052, 0.199, 19.855], [3.44, 3.612, 23.68], [6.716, 8.09, 16.646], [6.939, 5.045, 22.152], [3.44, -0.206, 22.158], [3.724, 7.683, 19.514], [3.403, -0.116, 20.059], [7.072, 5.418, 15.726], [3.47, 5.237, 20.122], [2.024, 0.228, 17.847], [1.693, 9.174, 21.861], [8.691, 7.712, 23.249], [0.169, 8.207, 16.057], [3.44, 6.42, 23.624], [-0.06, 1.17, 23.624], [5.188, 3.926, 21.858], [5.157, 10.206, 18.061], [6.941, 8.861, 23.678], [6.996, -0.039, 20.043], [8.543, 5.379, 18.087], [6.663, 7.712, 19.453], [3.404, 7.901, 16.677], [6.44, 2.762, 15.683], [-0.048, 5.48, 16.434], [8.507, 0.283, 17.91], [1.872, 1.674, 15.945], [3.562, 0.931, 14.564], [1.868, 6.697, 14.448], [8.909, 8.121, 18.357], [8.672, 6.86, 16.312], [6.017, 2.759, 12.874], [10.126, 4.796, 13.149], [6.874, 3.991, 17.613], [5.849, 0.959, 14.402], [4.68, 5.205, 14.333], [-0.013, 9.654, 17.784], [1.106, 3.172, 14.703], [3.034, 5.866, 12.725], [9.003, 2.7, 14.364], [0.353, 8.455, 13.866], [5.154, 6.751, 15.938], [2.074, 9.578, 13.394]]}, "run_times": ["melt and quench of 2 cells with the learned potential PET-MAD, 64 runs (164 atoms): 2,312 to 5,777 s each on 4 vCPUs (AMD EPYC, Intel Xeon).", "r²SCAN relaxation in VASP, 128 runs (164 atoms): 1,114 to 4,416 s each on 16 vCPUs (AMD EPYC, Intel Xeon).", "HSE06 single point in VASP, 4 runs (164 atoms): 1,417 to 2,151 s each on 16 vCPUs (AMD EPYC)."]}